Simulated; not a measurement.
{"material": "amorphous Mg₀.₇Si₀.₃O₀.₉₅N₀.₂₄ on InAlAs₂", "family": "amorphous insulators on silicon, germanium and other cubic channels", "design": {"channel": "InAlAs2", "host": "Mg", "guest": "Si", "share": 0.3, "nitrogen": 0.2}, "what": "one cell of amorphous Mg₀.₇Si₀.₃O₀.₉₅N₀.₂₄", "formula": "Mg42N14O57Si18", "method": "Quenched from the melt with the learned potential PET-MAD, which also gave the vibrations, and relaxed with its cell in r²SCAN (our DFT code). The gap with vibrations is from one snapshot, so its difference from the gap at rest is noisy. A gap is at Γ. It passes over one filled level for every 20 anions, and up to as many empty ones that are spread over fewer than ten atoms. The optical permittivity is from r²SCAN in VASP.", "check_against_measurements": {"summary": "This method failed its check, against internal photoemission from one group on 12 channels and photoemission from seven groups on silicon. Between channels, a change in the insulator's conduction edge over the channel's valence edge was 0.68 eV off (root mean square), where 0.5 was allowed and predicting no change gives 0.70. A change of insulator was 0.69 eV off for electrons, against 0.64, and 0.87 for holes, against 0.92. Without silica, both were about twice as far off as predicting no change. Against internal photoemission, the conduction edges of insulators other than silica lay 0.5 eV too low on silicon, on average, and 0.5 eV too high on germanium. Barriers for holes were 0.7 eV too high on average, and Al₂O₃'s and HfO₂'s on silicon 0.9 to 2.3 eV too high. Nine of the alloy channels weren't compared, SiGe among them. The channel's gap, which the barrier for electrons subtracts, is unchecked, as are the density, the permittivity and the bonds.", "properties": {}}, "caveats": ["By our own rule, a cell is partly crystallised if its cations' strongest Bragg peak is over half a perfect crystal's. Glassy ones have 0.15 to 0.4 of it, and some lie between.", "The hybrid's gaps of these glasses can miss those of real films by about 2 eV either way. Silica's is 9.9 eV against a measured 8.9 (Afanas'ev and Stesmans, 2000)."], "quench_ps": 14.7, "partly_crystallised": false, "density_g_cm3": 2.76, "optical_permittivity_zz": 2.867, "gap_ev": {"r2scan": 2.903, "hse06": 3.79, "dielectric_dependent_pbe0": 5.326, "dielectric_dependent_pbe0_with_vibrations": 5.198}, "cations": {"Mg": {"anions_around": 4.405, "median_bond_angstrom": 2.034}, "Si": {"anions_around": 4.0, "median_bond_angstrom": 1.653}}, "largest_force_left_ev_angstrom": 0.024, "structure_from_learned_potential": {"lattice_angstrom": [[11.664, 0.0, 0.0], [0.0, 11.664, 0.0], [0.0, 0.0, 11.664]], "sites_fractional": [["O", 0.152, 0.9465, 0.2334], ["O", 0.7971, 0.7787, 0.2821], ["O", 0.3906, 0.931, 0.3439], ["Mg", 0.9741, 0.8834, 0.5055], ["Mg", 0.2872, 0.71, 0.117], ["Si", 0.6864, 0.2562, 0.7887], ["O", 0.0883, 0.0239, 0.0253], ["N", 0.1484, 0.0696, 0.6557], ["Mg", 0.8955, 0.437, 0.7382], ["O", 0.6669, 0.2928, 0.9213], ["Mg", 0.2425, 0.8373, 0.3431], ["Si", 0.5864, 0.0394, 0.6656], ["O", 0.2401, 0.2217, 0.2506], ["Mg", 0.655, 0.2658, 0.5504], ["Si", 0.7826, 0.8089, 0.95], ["O", 0.4641, 0.9882, 0.7221], ["Mg", 0.6801, 0.767, 0.6679], ["Si", 0.8471, 0.65, 0.2675], ["O", 0.8884, 0.592, 0.3994], ["Mg", 0.6297, 0.0315, 0.9131], ["Mg", 0.9224, 0.5178, 0.0775], ["Mg", 0.3169, 0.067, 0.2704], ["O", 0.5881, 0.5918, 0.9245], ["Si", 0.2082, 0.3482, 0.1857], ["O", 0.8796, 0.9671, 0.3944], ["O", 0.7682, 0.9467, 0.9304], ["Mg", 0.957, 0.2515, 0.8839], ["O", 0.9713, 0.0978, 0.8119], ["O", 0.276, 0.1152, 0.4603], ["O", 0.4241, 0.7533, 0.7831], ["O", 0.8818, 0.3754, 0.1498], ["O", 0.1335, 0.5656, 0.4671], ["O", 0.7871, 0.1629, 0.5378], ["O", 0.0494, 0.8884, 0.7897], ["N", 0.2622, 0.6754, 0.2825], ["Si", 0.5061, 0.4077, 0.4497], ["O", 0.1773, 0.3005, 0.0561], ["Mg", 0.0092, 0.0166, 0.2956], ["Si", 0.9681, 0.3278, 0.2485], ["Mg", 0.9531, 0.7445, 0.788], ["Si", 0.4206, 0.8898, 0.817], ["O", 0.4427, 0.5245, 0.7412], ["Mg", 0.647, 0.5166, 0.0914], ["Mg", 0.5912, 0.6325, 0.4463], ["N", 0.9683, 0.6374, 0.1947], ["O", 0.6301, 0.9888, 0.3456], ["O", 0.5224, 0.143, 0.984], ["N", 0.7208, 0.5728, 0.2419], ["O", 0.9221, 0.8023, 0.9684], ["Mg", 0.2875, 0.0815, 0.7571], ["N", 0.5778, 0.351, 0.111], ["Mg", 0.6499, 0.7354, 0.214], ["Si", 0.0331, 0.0074, 0.7221], ["N", 0.1006, 0.6477, 0.7849], ["Mg", 0.2986, 0.5963, 0.4418], ["Mg", 0.4578, 0.0217, 0.085], ["O", 0.7421, 0.5092, 0.7637], ["O", 0.5986, 0.3261, 0.7075], ["Mg", 0.6089, 0.1492, 0.2811], ["O", 0.9662, 0.7323, 0.5787], ["O", 0.4379, 0.3501, 0.9149], ["Mg", 0.1594, 0.247, 0.399], ["O", 0.3275, 0.4166, 0.1847], ["N", 0.99, 0.184, 0.2208], ["Mg", 0.7829, 0.9358, 0.2619], ["N", 0.6436, 0.434, 0.4951], ["O", 0.6967, 0.7636, 0.0501], ["O", 0.1495, 0.9074, 0.4769], ["Mg", 0.4212, 0.1902, 0.4858], ["Mg", 0.7477, 0.297, 0.0802], ["O", 0.3099, 0.6626, 0.6018], ["O", 0.2529, 0.501, 0.8966], ["Mg", 0.1385, 0.1515, 0.1168], ["Mg", 0.1301, 0.6453, 0.6153], ["O", 0.8725, 0.1788, 0.0128], ["Si", 0.5379, 0.2841, 0.9891], ["O", 0.8988, 0.346, 0.3733], ["Mg", 0.9344, 0.207, 0.4734], ["Si", 0.1794, 0.9371, 0.0892], ["O", 0.5497, 0.1219, 0.5606], ["Mg", 0.7618, 0.4546, 0.3665], ["Mg", 0.1371, 0.2848, 0.6869], ["Mg", 0.5364, 0.7467, 0.9994], ["N", 0.4502, 0.5244, 0.3918], ["O", 0.8912, 0.9925, 0.1488], ["O", 0.5044, 0.9032, 0.928], ["O", 0.2927, 0.0217, 0.0965], ["Si", 0.4221, 0.6496, 0.6804], ["O", 0.4328, 0.6359, 0.0779], ["O", 0.4616, 0.1304, 0.2156], ["O", 0.7861, 0.5273, 0.9825], ["Mg", 0.6162, 0.4978, 0.6579], ["Mg", 0.0345, 0.716, 0.0589], ["O", 0.0646, 0.1045, 0.4325], ["Mg", 0.1772, 0.8, 0.8563], ["Mg", 0.3966, 0.5631, 0.2349], ["O", 0.053, 0.5588, 0.9887], ["N", 0.0553, 0.3896, 0.8159], ["Si", 0.876, 0.6332, 0.5352], ["Si", 0.1641, 0.0432, 0.5127], ["O", 0.751, 0.1639, 0.1976], ["Si", 0.5209, 0.8962, 0.3095], ["N", 0.1825, 0.8065, 0.0317], ["O", 0.5208, 0.2806, 0.3729], ["N", 0.6658, 0.1124, 0.7644], ["O", 0.7473, 0.6787, 0.5453], ["O", 0.4224, 0.3457, 0.5518], ["O", 0.9286, 0.9869, 0.63], ["O", 0.662, 0.9314, 0.6193], ["O", 0.5454, 0.6677, 0.6167], ["Mg", 0.255, 0.3354, 0.9116], ["Mg", 0.7419, 0.0054, 0.4834], ["Mg", 0.422, 0.5284, 0.9236], ["O", 0.8239, 0.2778, 0.7639], ["Mg", 0.4228, 0.3517, 0.7255], ["N", 0.763, 0.7265, 0.827], ["O", 0.9162, 0.5138, 0.5946], ["Si", 0.8769, 0.1309, 0.145], ["O", 0.5586, 0.7709, 0.3555], ["O", 0.535, 0.885, 0.1685], ["N", 0.0975, 0.3973, 0.2693], ["O", 0.0724, 0.304, 0.5346], ["O", 0.2874, 0.2493, 0.7641], ["Mg", 0.8323, 0.1096, 0.6973], ["Mg", 0.9369, 0.9846, 0.9639], ["O", 0.2907, 0.9295, 0.8314], ["Si", 0.7214, 0.5895, 0.8746], ["Mg", 0.4477, 0.3006, 0.2171], ["Mg", 0.106, 0.5902, 0.2939], ["Mg", 0.0171, 0.4478, 0.4719], ["Si", 0.1142, 0.5255, 0.8666]]}, "structure_after_r2scan": {"lattice_angstrom": [[11.473, -0.065, -0.013], [-0.065, 11.568, 0.035], [-0.013, 0.035, 11.943]], "sites_fractional": [["O", 0.152, 0.9468, 0.2307], ["O", 0.785, 0.7736, 0.2826], ["O", 0.389, 0.9342, 0.344], ["Mg", 0.973, 0.8828, 0.5032], ["Mg", 0.3108, 0.7222, 0.1313], ["Si", 0.6856, 0.2556, 0.7885], ["O", 0.0911, 0.0213, 0.0257], ["N", 0.1499, 0.0655, 0.6482], ["Mg", 0.8978, 0.4402, 0.7372], ["O", 0.6671, 0.2904, 0.9182], ["Mg", 0.2396, 0.8397, 0.3442], ["Si", 0.5868, 0.0369, 0.6659], ["O", 0.2435, 0.2248, 0.2502], ["Mg", 0.6583, 0.2659, 0.5558], ["Si", 0.7865, 0.8081, 0.9536], ["O", 0.4629, 0.9823, 0.7196], ["Mg", 0.6849, 0.7676, 0.6728], ["Si", 0.8403, 0.6472, 0.2667], ["O", 0.8812, 0.5892, 0.3989], ["Mg", 0.6322, 0.0309, 0.913], ["Mg", 0.9141, 0.5228, 0.0788], ["Mg", 0.3157, 0.0684, 0.2694], ["O", 0.5768, 0.5931, 0.9172], ["Si", 0.2112, 0.3519, 0.1865], ["O", 0.8778, 0.965, 0.3934], ["O", 0.7723, 0.9461, 0.929], ["Mg", 0.9558, 0.2513, 0.8813], ["O", 0.977, 0.1011, 0.8037], ["O", 0.2775, 0.1161, 0.456], ["O", 0.4127, 0.7485, 0.7841], ["O", 0.8858, 0.375, 0.1462], ["O", 0.1302, 0.5662, 0.4671], ["O", 0.7897, 0.162, 0.5406], ["O", 0.05, 0.889, 0.7922], ["N", 0.2645, 0.6779, 0.2865], ["Si", 0.5071, 0.4076, 0.4535], ["O", 0.1827, 0.3044, 0.059], ["Mg", 0.0073, 0.0176, 0.2933], ["Si", 0.9685, 0.3266, 0.2458], ["Mg", 0.9526, 0.7433, 0.8001], ["Si", 0.4195, 0.8867, 0.8166], ["O", 0.436, 0.5197, 0.7299], ["Mg", 0.6278, 0.5217, 0.0946], ["Mg", 0.5898, 0.6409, 0.4545], ["N", 0.9659, 0.639, 0.1972], ["O", 0.6303, 0.9941, 0.3523], ["O", 0.5218, 0.139, 0.9832], ["N", 0.7165, 0.5646, 0.2389], ["O", 0.9284, 0.801, 0.9709], ["Mg", 0.2895, 0.0789, 0.7503], ["N", 0.5717, 0.3513, 0.1021], ["Mg", 0.632, 0.7277, 0.2109], ["Si", 0.0346, 0.0045, 0.7183], ["N", 0.0984, 0.6463, 0.7841], ["Mg", 0.2959, 0.6015, 0.4457], ["Mg", 0.4633, 0.0273, 0.0934], ["O", 0.7406, 0.5094, 0.7676], ["O", 0.5976, 0.3252, 0.7076], ["Mg", 0.6137, 0.1538, 0.2829], ["O", 0.9692, 0.7299, 0.5701], ["O", 0.4361, 0.3429, 0.9058], ["Mg", 0.1641, 0.2519, 0.3988], ["O", 0.3311, 0.4246, 0.1896], ["N", 0.9904, 0.1829, 0.2163], ["Mg", 0.7783, 0.9313, 0.2636], ["N", 0.6466, 0.4335, 0.4996], ["O", 0.7003, 0.7624, 0.0514], ["O", 0.148, 0.9075, 0.4726], ["Mg", 0.4272, 0.1851, 0.4775], ["Mg", 0.7459, 0.3065, 0.0766], ["O", 0.3055, 0.6672, 0.6004], ["O", 0.2529, 0.5031, 0.8995], ["Mg", 0.14, 0.1524, 0.1159], ["Mg", 0.125, 0.6467, 0.6149], ["O", 0.8776, 0.1728, 0.0088], ["Si", 0.5356, 0.2814, 0.9847], ["O", 0.8969, 0.3418, 0.3678], ["Mg", 0.9352, 0.2068, 0.4723], ["Si", 0.1838, 0.9364, 0.0901], ["O", 0.5505, 0.1201, 0.563], ["Mg", 0.7563, 0.4514, 0.3649], ["Mg", 0.132, 0.2815, 0.6852], ["Mg", 0.5436, 0.7451, 0.9944], ["N", 0.4495, 0.5283, 0.4055], ["O", 0.8859, 0.9913, 0.1511], ["O", 0.5093, 0.8967, 0.9215], ["O", 0.2963, 0.0254, 0.0992], ["Si", 0.4174, 0.6507, 0.6787], ["O", 0.4746, 0.6516, 0.118], ["O", 0.4644, 0.1328, 0.2201], ["O", 0.7734, 0.523, 0.9858], ["Mg", 0.6185, 0.4987, 0.6565], ["Mg", 0.0419, 0.7144, 0.0646], ["O", 0.0647, 0.1063, 0.4286], ["Mg", 0.1788, 0.7992, 0.8612], ["Mg", 0.4022, 0.5662, 0.2515], ["O", 0.0462, 0.5593, 0.9855], ["N", 0.0574, 0.3884, 0.8169], ["Si", 0.8747, 0.6314, 0.5312], ["Si", 0.1643, 0.0436, 0.508], ["O", 0.7484, 0.1702, 0.1886], ["Si", 0.5217, 0.9007, 0.3129], ["N", 0.1957, 0.8037, 0.0362], ["O", 0.5241, 0.2862, 0.3696], ["N", 0.6646, 0.1109, 0.7641], ["O", 0.7463, 0.6805, 0.5483], ["O", 0.4221, 0.3374, 0.5483], ["O", 0.9271, 0.981, 0.6303], ["O", 0.6654, 0.9306, 0.6213], ["O", 0.5447, 0.6727, 0.6224], ["Mg", 0.2472, 0.3338, 0.9074], ["Mg", 0.7425, 0.0043, 0.485], ["Mg", 0.4225, 0.5149, 0.8972], ["O", 0.8244, 0.2788, 0.7621], ["Mg", 0.4202, 0.3432, 0.7158], ["N", 0.7626, 0.7253, 0.8337], ["O", 0.9132, 0.5112, 0.5919], ["Si", 0.8753, 0.1307, 0.1406], ["O", 0.554, 0.7732, 0.3576], ["O", 0.5418, 0.8955, 0.1757], ["N", 0.0994, 0.3976, 0.2699], ["O", 0.0723, 0.3043, 0.5337], ["O", 0.2821, 0.2472, 0.7619], ["Mg", 0.8335, 0.1082, 0.6959], ["Mg", 0.9396, 0.9888, 0.9609], ["O", 0.2905, 0.9319, 0.8349], ["Si", 0.7162, 0.587, 0.877], ["Mg", 0.4484, 0.3019, 0.2147], ["Mg", 0.1059, 0.5908, 0.2951], ["Mg", 0.013, 0.4469, 0.4695], ["Si", 0.1122, 0.5264, 0.8677]]}, "run_times": ["r²SCAN and HSE06 on the channel's crystal in our DFT code (8 atoms): 322 s on 16 vCPUs (Intel Xeon).", "melt, quench and vibrations of the glass with PET-MAD, 6 runs (131 atoms): 1,173 to 3,138 s each on 4 vCPUs (AMD EPYC, Intel Xeon).", "r²SCAN relaxation of the glass in our DFT code, 6 runs (131 atoms): 105 to 505 s each on 16 vCPUs (AMD EPYC, Intel Xeon).", "levels of the glass in our DFT code, once with HSE06 and twice with dielectric-dependent PBE0, 6 runs (131 atoms): 278 to 562 s each on 16 vCPUs (AMD EPYC, Intel Xeon).", "melt and quench of the insulator on the channel with PET-MAD, 10 runs (280 atoms): 535 to 1,618 s each on 16 vCPUs (AMD EPYC, Intel Xeon).", "r²SCAN relaxation of the stack in our DFT code, 10 runs (280 atoms): 223 to 1,150 s each on 16 vCPUs (AMD EPYC, Intel Xeon)."]}